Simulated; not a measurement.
{"film": "hydrogenated amorphous silicon nitride (SiN:H) with 20% H", "guest": "Ni", "charge": "+1", "method": "Plane-wave PAW DFT in our DFT code, at Γ, in fixed periodic cells with one added atom of the guest. Many starts were proposed by a learned potential, and r²SCAN found every structure here, with a cutoff of 330 eV, coarse grids and a held total spin. Energies are single points at those structures, with a free spin and the program's search for lower electronic states, in r²SCAN, r²SCAN+rVV10 and PBEsol at 570 eV, and in HSE06 and DD-PBE0 at 510 eV. (The cutoffs are smooth, and the program's warnings quote their upper ends, 10% higher.) Another method may prefer another site, spin or path than r²SCAN's. DD-PBE0 is PBE0 with 1/ε∞ of exact exchange, here 0.28. A full shell with a wide gap was tested for a magnetic state only in r²SCAN. There is no spin–orbit coupling, and no thermal or zero-point term. A cell's highest filled and lowest empty Kohn–Sham levels are given where they lie at the guest, shifted for its images, which can put them outside the gap.", "cells": "The film is modelled by 5 periodic cells, with no surface, which were chosen from 12 for a low energy and a wide gap. Each was built from chosen groups, with no dangling bond, by Wooten, Winer and Weaire's bond switching on our own rough springs, at a chosen 2.5 g/cm³, so its chemistry is assumed, and a deposited film has more defects. The learned potential PET-MAD-S 1.6 then relaxed each, with or without a brief anneal, and kept whichever of 40 or more local disturbances lowered it, and r²SCAN+rVV10 relaxed it to zero stress. This record uses 4 of them. Once relaxed, the fourth has one twofold N.", "check_against_measurements": "This has only loose comparisons. r²SCAN's barrier of Cu⁺ is 31% over a tracer's 1.1 eV in a CVD nitride with 16% H (Gupta et al., Appl. Phys. Lett., 1992, where the charge is our assumption). Na⁺'s is nine times a fit to flat-band shifts, whose prefactor is too low for a hop in the bulk. In the method's main check, which it missed, singly charged ions' barriers in SiO₂ and As₂Se₃ were about a quarter too low.", "known_errors": "Cells' barriers scatter by a median 21% of their mean. A missed chain leaves a barrier too high, and a missed site too low. Searched twice as hard from another seed, 11 barriers under 2.8 eV moved by a mean of 7% (37% at worst). Higher ones are usually too high: 11 moved by a mean of 12% (39% at worst), mostly downwards. The RPA, at r²SCAN's structures, differed from 113 full shells' barriers by a mean of 4%, and VASP's r²SCAN from 14 barriers by 1%. In cells four times as large, 9 barriers at charge +1 moved by a mean of 1.4%, and 3 other saddles weren't found again. Real films have rarer and deeper traps, and other defects, than a few small cells do.", "film_alone": {"atoms_in_a_cell": {"Si": 44, "N": 62, "H": 26}, "density_g_per_cm3": 2.55, "r²SCAN_permittivity_at_Γ_as_a_median_of_three_cells": {"static": 6.71, "optical": 3.53}, "gap_at_Γ_eV": {"r²SCAN": 4.3, "r²SCAN+rVV10": 4.19, "PBEsol": 3.71, "HSE06": 5.17, "DD-PBE0": 6.19}, "flaws_summed_over_these_cells": {"N with 4 bonds": 1, "N with 2 bonds": 1}}, "definitions": "A cell's barrier is the highest top on the lowest chain of hops found that takes the guest from its lowest site to a site at least 10 Å away, and counts from the lowest site. The search, in r²SCAN, pulled the guest from the low sites in many directions, ran elastic bands between some of them, converged the saddles that mattered, and relaxed to both sides of each. The other methods were run only at the first site and r²SCAN's one or two highest tops, so they can miss their own highest. It's that atom's own barrier, with no field and no other defect. The charge is the whole cell's, and the barrier has no correction for its images. The film's strain energy is that of its atoms as they stand, with the guest taken away, over the untouched film. Its lasting change compares the last site with the first, each emptied and relaxed. Two of the film's atoms count as bonded up to 0.33 Å over their covalent radii's sum, unless both are Si, Ge, B or P and they share two or more N, O or C neighbours. A bond is listed as broken or made only if their distance also changes by over 0.5 Å, and a metal's contacts with metals, Si or Ge aren't listed.", "this_charge's_mean_energy_over_the_stablest_at_mid-gap_eV": {"r²SCAN": 0.8, "HSE06": 0.22}, "methods_spread_percent_of_r²SCAN's": 5, "methods_agree_on_the_cells'_order": false, "rates": {"about": "log₁₀ of the rate a second of such a move, from each method's mean barrier, with an assumed prefactor of 10¹³ a second, no field, and the film and the charge unchanged. An error of 0.2 eV is 1.5 powers of ten at 400 °C.", "100 °C": {"r²SCAN": -7.7, "r²SCAN+rVV10": -7.7, "PBEsol": -7.4, "HSE06": -6.7, "DD-PBE0": -6.7, "r²SCAN's_slowest_and_fastest_cells": [-7.8, -7.5]}, "400 °C": {"r²SCAN": 1.5, "r²SCAN+rVV10": 1.5, "PBEsol": 1.7, "HSE06": 2.1, "DD-PBE0": 2.1, "r²SCAN's_slowest_and_fastest_cells": [1.5, 1.6]}}, "by_cell": {"cell 1": {"search": "296 pulls and 9 bands met 133 sites and 33 converged saddles, in 9,543 force calls, of which the last 3,814 gained little or nothing.", "r²SCAN": {"lowest_site": {"film's_bonds_changed": "none", "neighbours_Å": "N 1.99, N 2.02, N 2.11", "guest's_Bader_charge_e": 0.63, "cell's_moment_μB": 1.0, "guest's_Hirshfeld_moment_μB": 0.9, "highest_filled_level": {"over_the_film's_valence_edge_eV": 1.15, "share_on_the_guest": 0.87}, "lowest_empty_level": {"over_the_film's_valence_edge_eV": 3.01, "share_on_the_guest": 0.76}, "film's_strain_energy_eV": 0.9}, "highest_top": {"distance_from_the_lowest_site_Å": 10.1, "film's_bonds_changed_since_then": "none", "neighbours_Å": "H 1.80, N 1.86, N 1.95, N 2.32, Si 2.39, N 2.54", "guest's_Bader_charge_e": 0.52, "cell's_moment_μB": 1.0, "guest's_Hirshfeld_moment_μB": 0.79, "highest_filled_level": {"over_the_film's_valence_edge_eV": 0.36, "share_on_the_guest": 0.73}, "lowest_empty_level": {"over_the_film's_valence_edge_eV": 1.95, "share_on_the_guest": 0.67}, "film's_strain_energy_eV": 0.76, "atoms_within_3.6_Å_of_the_guest_xyz": "H -1.18 -0.43 1.29; N 1.24 1.37 0.26; N -0.74 0.22 -1.79; Si -0.33 -1.71 1.37; N 1.25 -0.93 1.73; Si -1.65 -1.21 -1.24; H 0.00 -0.12 -2.42; N -0.83 -2.39 -0.18; Si 2.30 0.89 -1.13; Si 1.80 0.77 1.88; H 1.58 1.15 -2.39; Si 0.67 3.01 0.13; Si -1.15 1.87 -2.21; N 2.85 -0.71 -1.20; H -2.66 1.76 -0.57; N -3.11 -0.85 -0.35; H -1.05 0.24 3.07; N -0.08 3.08 -1.48"}, "hops": [{"top_eV": 1.35, "next_site_eV": 0.79, "neighbours_there_Å": "H 1.64, N 2.09, N 2.14, N 2.24", "guest_moves_Å": 3.1, "film's_largest_move_Å": 1.4, "lesser_sites_passed": 1}, {"top_eV": 1.17, "neighbours_at_the_top_Å": "N 1.98, N 2.00, H 2.04, H 2.13", "next_site_eV": 0.43, "neighbours_there_Å": "N 1.89, N 1.97, N 1.98", "guest_moves_Å": 2.3, "film's_largest_move_Å": 1.9, "lesser_sites_passed": 4}, {"top_eV": 1.13, "neighbours_at_the_top_Å": "N 1.92, N 2.02, N 2.11, Si 2.21, N 2.31", "next_site_eV": 0.67, "neighbours_there_Å": "N 1.86, N 2.00, N 2.02, Si 2.17, N 2.32", "guest_moves_Å": 1.9, "film's_largest_move_Å": 1.5}, {"top_eV": 1.42, "neighbours_at_the_top_Å": "N 2.00, N 2.01, N 2.06, N 2.13, Si 2.14, Si 2.23", "next_site_eV": 0.64, "guest_moves_Å": 3.7, "film's_largest_move_Å": 1.6, "lesser_sites_passed": 3}, {"top_eV": 1.22, "neighbours_at_the_top_Å": "N 2.08, N 2.10, N 2.23, N 2.31, Si 2.34, N 2.48", "next_site_eV": 0.85, "neighbours_there_Å": "N 2.03, N 2.07, N 2.16, N 2.25, Si 2.32, N 2.37, Si 2.43, Si 2.44", "guest_moves_Å": 1.3, "film's_largest_move_Å": 0.4}, {"top_eV": 1.52, "neighbours_at_the_top_Å": "H 1.80, N 1.86, N 1.95, N 2.32, Si 2.39, N 2.54", "next_site_eV": 0.75, "neighbours_there_Å": "H 1.62, N 2.01, N 2.02, Si 2.37", "guest_moves_Å": 1.8, "film's_largest_move_Å": 0.5}], "film's_bonds_changed_at_the_end": "none", "lasting_change_in_the_film_eV": 0.0}}, "cell 2": {"search": "429 pulls and 19 bands met 184 sites and 43 converged saddles, in 15,392 force calls, of which the last 3,888 gained little or nothing.", "r²SCAN": {"lowest_site": {"film's_bonds_changed": "none", "neighbours_Å": "H 1.86, N 2.02, N 2.03, N 2.04", "guest's_Bader_charge_e": 0.64, "cell's_moment_μB": 1.0, "guest's_Hirshfeld_moment_μB": 0.92, "highest_filled_level": {"over_the_film's_valence_edge_eV": 1.29, "share_on_the_guest": 0.79}, "lowest_empty_level": {"over_the_film's_valence_edge_eV": 2.81, "share_on_the_guest": 0.73}, "film's_strain_energy_eV": 0.67}, "highest_top": {"distance_from_the_lowest_site_Å": 7.3, "film's_bonds_changed_since_then": "none", "neighbours_Å": "N 1.97, N 1.99", "guest's_Bader_charge_e": 0.63, "cell's_moment_μB": 1.0, "guest's_Hirshfeld_moment_μB": 0.89, "highest_filled_level": {"over_the_film's_valence_edge_eV": 0.64, "share_on_the_guest": 0.9}, "lowest_empty_level": {"over_the_film's_valence_edge_eV": 1.87, "share_on_the_guest": 0.77}, "film's_strain_energy_eV": 0.86}, "hops": [{"top_eV": 1.19, "neighbours_at_the_top_Å": "H 1.55, N 2.12, N 2.22, Si 2.37", "next_site_eV": 0.73, "neighbours_there_Å": "N 2.05, N 2.06, N 2.13", "guest_moves_Å": 3.6, "film's_largest_move_Å": 1.0, "lesser_sites_passed": 2}, {"top_eV": 1.27, "neighbours_at_the_top_Å": "H 2.03, N 2.05, N 2.08", "next_site_eV": 0.86, "neighbours_there_Å": "N 2.08, N 2.12, N 2.22", "guest_moves_Å": 3.9, "film's_largest_move_Å": 1.5, "lesser_sites_passed": 4}, {"top_eV": 1.54, "neighbours_at_the_top_Å": "N 1.97, N 1.99", "next_site_eV": 0.8, "neighbours_there_Å": "N 1.94, N 1.99, N 2.07, Si 2.36", "guest_moves_Å": 2.7, "film's_largest_move_Å": 2.1, "lesser_sites_passed": 2}, {"top_eV": 1.41, "neighbours_at_the_top_Å": "N 2.01, N 2.15, N 2.27, Si 2.49", "next_site_eV": 0.71, "neighbours_there_Å": "H 1.83, N 2.03, N 2.03", "guest_moves_Å": 3.2, "film's_largest_move_Å": 1.1, "lesser_sites_passed": 1}, {"top_eV": 1.4, "neighbours_at_the_top_Å": "H 1.76, N 2.03, N 2.15, Si 2.36", "next_site_eV": 0.79, "neighbours_there_Å": "H 1.65, N 1.99, N 2.03", "guest_moves_Å": 2.7, "film's_largest_move_Å": 1.2, "lesser_sites_passed": 1}, {"top_eV": 1.24, "top_is": "the highest point of a pull or a band, as no saddle converged", "neighbours_at_the_top_Å": "H 1.61, H 1.99, N 2.03", "next_site_eV": 1.1, "neighbours_there_Å": "H 1.71, N 2.05, N 2.13", "guest_moves_Å": 3.2, "film's_largest_move_Å": 1.3, "lesser_sites_passed": 1}], "film's_bonds_changed_at_the_end": "none", "lasting_change_in_the_film_eV": 0.0}}, "cell 3": {"search": "233 pulls and 16 bands met 121 sites and 23 converged saddles, in 9,237 force calls, of which the last 4,041 gained little or nothing.", "r²SCAN": {"lowest_site": {"film's_bonds_changed": "none", "neighbours_Å": "H 1.63, N 1.98, N 2.02, N 2.08", "guest's_Bader_charge_e": 0.63, "cell's_moment_μB": 1.0, "guest's_Hirshfeld_moment_μB": 0.86, "highest_filled_level": {"over_the_film's_valence_edge_eV": 0.71, "share_on_the_guest": 0.8}, "lowest_empty_level": {"over_the_film's_valence_edge_eV": 2.6, "share_on_the_guest": 0.68}, "film's_strain_energy_eV": 0.85}, "highest_top": {"distance_from_the_lowest_site_Å": 7.8, "film's_bonds_changed_since_then": "none", "neighbours_Å": "N 2.10, N 2.11, Si 2.41, N 2.49, N 2.52, Si 2.53, Si 2.81", "guest's_Bader_charge_e": 0.62, "cell's_moment_μB": 1.0, "guest's_Hirshfeld_moment_μB": 0.89, "highest_filled_level": {"over_the_film's_valence_edge_eV": 0.68, "share_on_the_guest": 0.86}, "lowest_empty_level": {"over_the_film's_valence_edge_eV": 2.18, "share_on_the_guest": 0.78}, "film's_strain_energy_eV": 0.57}, "hops": [{"top_eV": 0.9, "neighbours_at_the_top_Å": "H 1.64, N 2.02, N 2.04", "next_site_eV": 0.48, "neighbours_there_Å": "H 1.76, N 2.13, N 2.14, N 2.22", "guest_moves_Å": 1.4, "film's_largest_move_Å": 1.9, "lesser_sites_passed": 1}, {"top_eV": 0.89, "neighbours_at_the_top_Å": "N 1.99, N 2.12, N 2.26, Si 2.44, Si 2.67", "next_site_eV": 0.48, "neighbours_there_Å": "N 2.00, N 2.24, N 2.25, Si 2.33", "guest_moves_Å": 2.7, "film's_largest_move_Å": 0.4, "lesser_sites_passed": 1}, {"top_eV": 1.01, "neighbours_at_the_top_Å": "H 1.92, N 2.04, N 2.13, Si 2.30", "next_site_eV": 0.62, "neighbours_there_Å": "H 1.50, N 2.11, N 2.19, N 2.26, Si 2.46", "guest_moves_Å": 2.5, "film's_largest_move_Å": 0.8, "lesser_sites_passed": 1}, {"top_eV": 1.52, "neighbours_at_the_top_Å": "N 2.10, N 2.11, Si 2.41, N 2.49, N 2.52, Si 2.53, Si 2.81", "next_site_eV": 0.74, "neighbours_there_Å": "N 2.06, N 2.10, N 2.29, N 2.32", "guest_moves_Å": 4.0, "film's_largest_move_Å": 1.0, "lesser_sites_passed": 3}, {"top_eV": 1.18, "neighbours_at_the_top_Å": "H 1.99, N 2.04, N 2.14, Si 2.47", "next_site_eV": 1.04, "neighbours_there_Å": "H 1.70, N 2.11, N 2.12", "guest_moves_Å": 2.0, "film's_largest_move_Å": 1.5}], "film's_bonds_changed_at_the_end": "none", "lasting_change_in_the_film_eV": 0.0}}}, "run_times": ["further relaxations at one charge, in r²SCAN at the searches' cutoff, in our DFT code, 4 runs (133 atoms): 2,129 to 4,207 s each on 16 vCPUs (AMD EPYC 9755, Intel Xeon, Intel Xeon 6975P-C).", "a stretch of the search for hops, in r²SCAN at the searches' cutoff, in our DFT code, 15 runs (133 atoms): 4,394 to 9,893 s each on 16 vCPUs (AMD EPYC, Intel Xeon).", "a stretch of the search for hops, in r²SCAN at the searches' cutoff, in our DFT code, 4 runs (133 atoms): 259 to 1,142 s each on one H100.", "bands that could complete a lower chain, in r²SCAN at the searches' cutoff, in our DFT code, 4 runs (133 atoms): 37 to 87 s each on one H100.", "single points in r²SCAN, with the search for lower states, in our DFT code, 15 runs (132 to 133 atoms): 38 to 1,318 s each on 8 vCPUs (AMD EPYC, AMD EPYC 9755, Intel Xeon, Intel Xeon Platinum 8488C).", "single points in r²SCAN, then r²SCAN+rVV10, then PBEsol, with the search for lower states, in our DFT code, 11 runs (133 atoms): 118 to 601 s each on 8 vCPUs (AMD EPYC, AMD EPYC 9755, Intel Xeon, Intel Xeon 6975P-C).", "single points in HSE06, then DD-PBE0, with the search for lower states, in our DFT code, 11 runs (133 atoms): 25 to 36 s each on one H100.", "relaxations of the film with the guest taken out, in r²SCAN at the searches' cutoff, in our DFT code, 4 runs (132 atoms): 171 to 576 s each on 4 vCPUs (AMD EPYC 9755, Intel Xeon).", "searches for saddles and their ends with a learned potential, and not DFT, 2 runs (133 atoms): 414 to 432 s each on one shared H100.", "saddles from proposed paths, in r²SCAN at the searches' cutoff, in our DFT code (133 atoms): 1,947 s on 16 vCPUs (Intel Xeon)."]}